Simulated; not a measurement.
{"material": "amorphous SiO₂/largely crystalline HfO₂ with an oxide layer of 50% Ge and 50% Mo", "family": "dipole layers between amorphous silica and largely crystalline hafnia", "design": {"dopant": "Mo", "codopant": "Ge", "share": 50}, "added_cations_1e14_per_cm2": {"Ge": 3.63, "Mo": 3.63}, "method": "Learned potentials made this structure. NEP89 quenched the two films, and PET-MAD relaxed them, and then, with every mass set to 25 u, melted the middle of the stack at 5000 K, held it at 3200 K for 4.5 ps, cooled it to 1400 K in 9 ps and then to 100 K, and relaxed it. r²SCAN at 500 eV (PAW, Γ point, dipole correction) then relaxed it for up to 12 steps, towards 0.12 eV/Å. Atoms tagged 0 stayed where the potentials put them, and those tagged 2 moved as one body. The undoped stacks' and crystalline oxides' values were calculated beforehand in the DFT code, with the same PAW files. A threshold shift is the vacuum step of a blank, which is the same stack with a layer of HfO₂, less this stack's.", "check_against_measurements": "This method missed its check: for six elements, differences between mean shifts were 0.32 V off, where 0.25 was allowed and predicting no change gives 0.44. That supports a large change's direction, and not its size. The other quantities are unchecked. No measured shift was compared for Ge. No measured shift was compared for Mo.", "limits": "There is no silicon channel, gate metal or fixed charge, and the layer was put at the interface by hand. The potentials have no explicit long-range electrostatics. PET-MAD's energies favour large dipoles more than r²SCAN's do, so it probably exaggerates differences between layers. The slab's free faces can set its gap. The melt's height is fixed by an assumed volume for each oxide, which the added thickness mostly repeats.", "note": "This is one small glass. Its step scatters from glass to glass by 0.6 to 1.2 V, depending on the layer, so only the mean of many is a prediction. A state's shares are as the DFT code divides it among the atoms, and another division would give other shares.", "zero_of_the_shifts": "The blank only adds HfO₂ to HfO₂, which should shift nothing, yet its vacuum step lies 0.26 ± 0.05 V from that of the stack with no layer, for an unknown cause. So the zero of these shifts is unsure by about that much, and those from the blank were mostly more negative than the measured ones.", "threshold_shift_of_all_cells_V": {"mean": -0.362, "standard_error": 0.067, "cells": 127, "mean_from_the_stack_with_no_layer": -0.097}, "r2SCAN": {"vacuum_step_hafnia_less_silica_eV": -0.698, "slab_gap_eV": 1.595, "highest_filled_state_shares": {"Si": 0.0, "O": 0.94, "Hf": 0.06, "Mo": 0.0, "Ge": 0.0}, "lowest_empty_state_shares": {"Si": 0.01, "O": 0.4, "Hf": 0.0, "Mo": 0.58, "Ge": 0.01}, "threshold_shift_V": -1.085, "largest_force_left_eV_per_angstrom": 0.191, "dopants": {"Ge": {"effective_coordination_number": 3.95, "oxygen_bond_angstrom": 1.761, "share_of_its_oxygens_on_Si": 0.25, "share_of_its_oxygens_on_Hf": 0.62}, "Mo": {"effective_coordination_number": 4.11, "oxygen_bond_angstrom": 1.804, "share_of_its_oxygens_on_Si": 0.18, "share_of_its_oxygens_on_Hf": 0.47}}, "Si_O_Si_bridges": 44, "oxygens_on_one_Si": 8, "O_O_bonds": 0}, "structure_from_the_learned_potentials": {"cell_angstrom": [10.5, 10.5, 30.0], "elements": "Si Si Si O O Si O Si O O O O O Si O Si O Si O O O Si O O Si O O O O O Si Si Si O Si Si O Si O O O O Si O Si O O O O O Si Si O O O Si Si O O O Si O O Si O O O O O O O O O O Hf O Hf Hf Hf O O Hf O O O O O O Hf Hf O Hf Hf O O Hf Hf O O Hf Hf Hf O O O Hf O Hf O Hf Hf O O O O O Hf O O Hf O O O O O O O O O O Hf O O O O O Hf O O Hf O O O Hf O O O Mo O Mo O O Ge O O O O Ge O Mo O O O O O Ge O Mo O Ge O O", "tags": "0111111110000101010111011111001000110011111001111100000000010000100101112111222211211221122121221212212121112212111211221111212112112221212222211111111111111111111111111111", "positions_angstrom": [[6.223, 4.49, 6.576], [5.784, 4.403, 9.534], [8.199, 2.689, 10.343], [2.553, 10.234, 18.498], [9.356, 6.936, 12.837], [1.817, 3.791, 12.107], [1.272, 4.786, 9.224], [0.338, 6.395, 12.392], [0.453, 4.754, 12.23], [4.187, 0.811, 5.926], [7.568, 8.087, 6.027], [6.368, 3.982, 8.104], [7.666, 4.291, 5.828], [5.339, 8.41, 12.53], [9.73, 7.758, 7.508], [3.478, 2.655, 14.507], [4.166, 2.169, 8.12], [7.952, 0.445, 12.119], [9.373, 4.705, 7.763], [2.424, 0.478, 13.114], [4.853, 4.701, 17.805], [5.58, 0.581, 13.881], [4.89, 8.663, 6.381], [2.304, 9.516, 10.962], [8.255, 8.021, 12.3], [6.319, 5.802, 10.096], [7.897, 7.689, 10.75], [7.058, 0.016, 10.801], [3.679, 10.112, 8.219], [10.27, 10.38, 7.236], [7.517, 0.208, 9.246], [9.988, 9.17, 8.25], [6.169, 7.696, 6.836], [6.127, 0.39, 8.401], [6.48, 7.385, 10.009], [2.715, 5.342, 9.809], [9.416, 6.224, 5.479], [9.2, 7.764, 5.974], [9.457, 3.677, 10.063], [1.774, 2.327, 11.285], [5.042, 9.953, 12.828], [0.695, 7.377, 11.124], [1.696, 8.24, 10.125], [8.571, 9.499, 8.927], [10.389, 3.931, 8.775], [5.298, 8.052, 10.95], [8.252, 1.639, 9.094], [6.671, 3.328, 10.475], [2.791, 4.861, 11.364], [8.797, 9.567, 12.44], [9.216, 4.729, 6.132], [3.746, 9.859, 6.599], [6.428, 7.874, 8.46], [5.076, 3.48, 5.971], [2.205, 9.547, 6.058], [0.645, 10.102, 5.903], [0.906, 2.618, 6.233], [0.977, 9.071, 8.87], [0.717, 1.18, 5.431], [4.155, 4.691, 9.304], [3.995, 2.358, 6.5], [5.842, 6.102, 6.538], [2.51, 2.918, 6.107], [4.596, 0.791, 8.882], [4.142, 0.974, 10.452], [0.59, 2.769, 7.853], [10.373, 3.712, 5.556], [2.696, 7.003, 9.639], [10.183, 8.895, 5.208], [6.801, 7.933, 13.095], [8.67, 1.826, 11.652], [4.016, 7.76, 13.336], [9.782, 4.74, 22.97], [6.678, 2.454, 16.888], [6.186, 5.378, 20.22], [0.101, 1.797, 18.502], [1.033, 0.604, 23.263], [6.282, 8.513, 24.36], [2.778, 3.266, 24.362], [6.282, 9.987, 22.971], [4.237, 1.756, 17.52], [9.828, 1.691, 20.506], [6.281, 2.014, 22.778], [0.998, 0.663, 21.213], [4.674, 0.685, 21.128], [4.53, 1.97, 24.735], [1.032, 1.975, 24.735], [5.45, 3.545, 20.259], [6.491, 1.943, 20.659], [9.782, 3.268, 24.363], [2.783, 9.99, 22.977], [9.735, 8.515, 20.685], [6.279, 3.265, 24.362], [5.9, 7.178, 19.237], [1.032, 7.223, 24.736], [9.785, 8.517, 24.364], [2.194, 1.802, 17.702], [2.782, 2.017, 22.777], [3.501, 6.282, 15.493], [4.532, 0.603, 23.262], [4.529, 5.851, 23.256], [6.513, 0.441, 17.144], [6.285, 7.263, 22.773], [4.39, 5.912, 21.162], [8.028, 1.97, 24.734], [3.001, 5.38, 17.451], [3.105, 8.858, 15.916], [2.406, 3.781, 20.809], [8.033, 7.22, 24.729], [1.031, 5.856, 23.26], [6.082, 9.127, 19.903], [1.028, 4.417, 24.789], [8.485, 0.38, 16.786], [0.473, 3.425, 20.721], [2.538, 1.613, 15.41], [4.53, 4.411, 24.784], [9.619, 4.981, 20.21], [1.144, 5.776, 21.203], [9.788, 2.019, 22.779], [2.782, 8.515, 24.362], [4.069, 8.753, 20.494], [2.64, 5.152, 19.405], [6.525, 0.586, 19.198], [7.759, 8.689, 20.828], [8.03, 4.412, 24.785], [8.146, 0.812, 21.236], [9.784, 9.989, 22.976], [7.942, 5.63, 21.181], [10.089, 4.644, 18.226], [6.281, 4.737, 22.97], [2.788, 10.435, 20.532], [9.886, 4.507, 15.395], [4.533, 7.218, 24.729], [2.78, 7.266, 22.776], [9.792, 7.269, 22.776], [2.65, 2.125, 19.722], [8.03, 5.852, 23.258], [1.446, 8.655, 20.679], [2.779, 4.739, 22.974], [8.031, 0.601, 23.262], [4.534, 9.66, 24.787], [8.03, 9.661, 24.788], [1.034, 9.665, 24.792], [2.741, 7.102, 20.513], [3.03, 7.384, 18.342], [7.418, 8.804, 18.081], [0.83, 0.282, 16.576], [10.155, 5.547, 16.691], [9.776, 10.054, 19.298], [1.287, 0.242, 14.618], [2.457, 3.481, 13.561], [6.073, 6.938, 16.43], [5.127, 3.181, 16.99], [1.485, 6.656, 13.569], [2.051, 3.694, 17.203], [7.483, 5.425, 18.565], [5.614, 0.077, 15.387], [3.471, 8.95, 17.681], [10.38, 0.922, 14.04], [7.187, 7.053, 17.687], [4.281, 3.664, 15.477], [9.768, 6.934, 19.633], [8.857, 6.827, 16.69], [5.083, 9.465, 17.913], [1.167, 8.968, 14.406], [9.91, 0.356, 17.719], [4.611, 1.866, 13.649], [2.731, 7.538, 14.61], [8.374, 3.145, 20.227], [2.652, 0.724, 11.38], [7.084, 0.886, 13.387], [1.242, 6.383, 16.467]]}, "structure_after_r2SCAN": {"cell_angstrom": [10.5, 10.5, 30.0], "elements": "Si Si Si O O Si O Si O O O O O Si O Si O Si O O O Si O O Si O O O O O Si Si Si O Si Si O Si O O O O Si O Si O O O O O Si Si O O O Si Si O O O Si O O Si O O O O O O O O O O Hf O Hf Hf Hf O O Hf O O O O O O Hf Hf O Hf Hf O O Hf Hf O O Hf Hf Hf O O O Hf O Hf O Hf Hf O O O O O Hf O O Hf O O O O O O O O O O Hf O O O O O Hf O O Hf O O O Hf O O O Mo O Mo O O Ge O O O O Ge O Mo O O O O O Ge O Mo O Ge O O", "tags": "0111111110000101010111011111001000110011111001111100000000010000100101112111222211211221122121221212212121112212111211221111212112112221212222211111111111111111111111111111", "positions_angstrom": [[6.223, 4.49, 6.576], [5.785, 4.398, 9.535], [8.205, 2.683, 10.326], [2.61, 10.486, 18.331], [9.374, 6.948, 12.816], [1.814, 3.825, 12.043], [1.269, 4.801, 9.196], [0.364, 6.424, 12.382], [0.459, 4.79, 12.176], [4.187, 0.811, 5.926], [7.568, 8.087, 6.027], [6.368, 3.982, 8.104], [7.666, 4.291, 5.828], [5.323, 8.375, 12.538], [9.73, 7.758, 7.508], [3.536, 2.698, 14.354], [4.166, 2.169, 8.12], [7.971, 0.443, 12.092], [9.373, 4.705, 7.763], [2.385, 0.467, 13.058], [4.868, 4.894, 17.599], [5.572, 0.633, 13.787], [4.89, 8.663, 6.381], [2.348, 9.541, 10.911], [8.249, 8.01, 12.291], [6.336, 5.79, 10.087], [7.901, 7.682, 10.736], [7.063, 0.028, 10.783], [3.679, 10.112, 8.219], [10.27, 10.38, 7.236], [7.52, 0.214, 9.232], [9.988, 9.17, 8.25], [6.169, 7.696, 6.836], [6.127, 0.39, 8.401], [6.479, 7.376, 10.009], [2.72, 5.362, 9.766], [9.416, 6.224, 5.479], [9.2, 7.764, 5.974], [9.46, 3.674, 10.057], [1.79, 2.356, 11.224], [5.068, 9.928, 12.814], [0.734, 7.408, 11.122], [1.723, 8.257, 10.111], [8.571, 9.499, 8.927], [10.389, 3.931, 8.775], [5.296, 8.027, 10.949], [8.254, 1.645, 9.065], [6.675, 3.313, 10.465], [2.796, 4.899, 11.319], [8.787, 9.558, 12.423], [9.216, 4.729, 6.132], [3.746, 9.859, 6.599], [6.428, 7.874, 8.46], [5.076, 3.48, 5.971], [2.205, 9.547, 6.058], [0.645, 10.102, 5.903], [0.906, 2.618, 6.233], [0.977, 9.071, 8.87], [0.717, 1.18, 5.431], [4.163, 4.702, 9.275], [3.995, 2.358, 6.5], [5.842, 6.102, 6.538], [2.51, 2.918, 6.107], [4.596, 0.791, 8.882], [4.167, 0.991, 10.446], [0.59, 2.769, 7.853], [10.373, 3.712, 5.556], [2.702, 7.018, 9.586], [10.183, 8.895, 5.208], [6.797, 7.902, 13.08], [8.716, 1.802, 11.606], [3.992, 7.757, 13.33], [9.856, 5.286, 22.852], [6.75, 2.671, 16.811], [6.345, 5.73, 20.204], [0.192, 2.158, 18.344], [1.107, 1.15, 23.145], [6.356, 9.059, 24.242], [2.852, 3.812, 24.244], [6.356, 10.533, 22.852], [4.295, 1.987, 17.39], [9.92, 2.226, 20.39], [6.356, 2.56, 22.659], [1.102, 1.162, 21.105], [4.652, 1.234, 21.054], [4.604, 2.516, 24.617], [1.106, 2.521, 24.617], [5.46, 3.926, 20.202], [6.357, 2.216, 20.556], [9.856, 3.814, 24.244], [2.857, 10.536, 22.858], [9.839, 8.867, 20.552], [6.353, 3.811, 24.244], [6.043, 7.446, 19.145], [1.106, 7.769, 24.618], [9.859, 9.063, 24.246], [2.252, 2.024, 17.468], [2.856, 2.563, 22.658], [3.618, 6.31, 15.482], [4.606, 1.149, 23.144], [4.604, 6.397, 23.137], [6.556, 0.666, 17.063], [6.359, 7.809, 22.655], [4.58, 6.434, 21.07], [8.102, 2.516, 24.615], [3.058, 5.621, 17.53], [3.188, 8.932, 15.839], [2.695, 3.794, 20.718], [8.107, 7.766, 24.611], [1.105, 6.402, 23.141], [6.213, 9.353, 19.786], [1.102, 4.963, 24.67], [8.54, 0.648, 16.706], [0.756, 3.881, 20.683], [2.599, 1.696, 15.3], [4.604, 4.957, 24.665], [9.85, 5.487, 20.179], [1.056, 6.497, 21.066], [9.862, 2.565, 22.66], [2.857, 9.061, 24.244], [4.178, 9.175, 20.4], [2.808, 5.39, 19.512], [6.52, 0.834, 19.114], [7.889, 9.157, 20.773], [8.104, 4.958, 24.666], [8.177, 1.424, 21.09], [9.858, 10.535, 22.857], [8.097, 6.147, 21.073], [10.375, 5.103, 18.168], [6.355, 5.283, 22.852], [2.802, 10.749, 20.383], [10.112, 4.745, 15.349], [4.607, 7.764, 24.61], [2.855, 7.812, 22.657], [9.867, 7.815, 22.658], [2.756, 2.31, 19.496], [8.105, 6.398, 23.139], [1.554, 9.098, 20.53], [2.853, 5.285, 22.855], [8.106, 1.147, 23.144], [4.608, 10.206, 24.669], [8.104, 10.207, 24.67], [1.108, 10.211, 24.674], [2.838, 7.454, 20.471], [3.084, 7.654, 18.329], [7.495, 9.067, 17.968], [0.852, 0.482, 16.499], [10.329, 5.876, 16.575], [9.843, 10.465, 19.243], [1.275, 0.278, 14.565], [2.456, 3.528, 13.486], [6.191, 7.178, 16.352], [5.184, 3.382, 16.787], [1.508, 6.677, 13.555], [2.168, 3.96, 17.065], [7.488, 5.67, 18.427], [5.603, 0.281, 15.332], [3.54, 9.183, 17.586], [10.346, 0.906, 13.979], [7.346, 7.293, 17.566], [4.452, 3.703, 15.205], [9.701, 7.392, 19.36], [8.959, 7.063, 16.489], [5.154, 9.673, 17.798], [1.136, 9.002, 14.466], [9.953, 0.69, 17.648], [4.568, 1.862, 13.411], [2.733, 7.531, 14.664], [8.698, 3.77, 20.069], [2.664, 0.75, 11.348], [7.088, 0.928, 13.327], [1.397, 6.771, 16.309]]}, "run_times": ["melt and quench of 2 cells with the learned potential PET-MAD, 64 runs (172 atoms): 2,213 to 8,244 s each on 4 vCPUs (AMD EPYC, Intel Xeon).", "r²SCAN relaxation, 128 runs (172 atoms): 115 to 1,035 s each on 16 vCPUs (AMD EPYC, Intel Xeon).", "HSE06 single point, 4 runs (172 atoms): 483 to 725 s each on 16 vCPUs (AMD EPYC, Intel Xeon)."]}